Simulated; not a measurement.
{"formula": "Sc6WO12", "space_group": "R-3", "property": "point defect", "of": {"defect": "F on O's site", "site": ["O", "18f", 0.0242, 0.2169, 0.3945]}, "method": {"name": "HSE06 supercell at one k-point, with the atoms held where r²SCAN left them after a search in PBEsol, and corrected for its size", "program": "VASP 6.6.1, with our DFT code for the band gap and the permittivities, and pydefect 0.10.1 for the correction", "known_error": "Twenty donors' levels were 0.13 eV from measured ones on average, but the eight deeper than 0.1 eV were 0.3 off and the worst 1.2."}, "notes": ["Charges from +1 to −1 were calculated, in a supercell of 114 atoms whose images lie 11.1 Å apart. There, at one mean-value k-point, away from Γ, VASP relaxed nine defect structures with PBEsol, and then, with r²SCAN, the best at each charge that the defect held. A relaxation stops, often at its first step in the second functional, once it is predicted to gain under 4 meV more in the first or 8 meV in the second, and that gain is counted. One that runs out of steps may have up to 50 meV left. The size correction (after Kumagai and Oba) uses a static permittivity of 23 to 34 by axis. Of two sites it is on the one that is lowest at a charge of +1, by 0.09 eV in PBEsol. Its other charges were started only there, and on another site its levels may differ.", "Only the nearest neighbours are listed, so longer bonds may be left out.", "In such a compound of W, HSE06's gap may be too wide as well as too narrow, and the levels' depths err with it.", "The remaining notes are on the crystal's structure and ground state.", "In a wide-gap oxide of Ti, V, Nb, Ta, Mo or W, the gap in r²SCAN is typically 0 to 15% below the measured edge of absorption, by our tests."], "caution": "Some of these results are doubtful; see the notes after them.", "structure": {"cell": {"a": 9.242, "c": 8.728}, "sites": [["Sc", "18f", 0.0331, 0.2498, 0.639], ["W", "3a", 0, 0, 0], ["O", "18f", 0.0243, 0.1848, 0.8796], ["O", "18f", 0.0242, 0.2169, 0.3945]], "relaxed_in": "r²SCAN", "starting_structure": "a calculated one from the Materials Cloud three-dimensional crystals database, as copied in the data set Massive Atomic Diversity"}, "values": {"host_band_gap_eV": 4.66, "stable_charges": null, "transition_levels": [{"charges": "+1/0", "above_valence_band_eV": null, "below_conduction_band_eV": null}]}, "ground_state": {"method": "r²SCAN", "program": "our DFT code", "energy_above_hull_meV_per_atom": 0, "magnetic_order": "none"}, "notes_on_the_results": {"notes": ["VASP then ran HSE06 on two of the defect's structures and on the perfect cell, with the atoms held. Those are the states that were stable in r²SCAN or might become so, and the hybrid hasn't tested any other charge. The valence-band top is the perfect cell's highest level, moved by r²SCAN's step from its k-point to the true top, and the gap of 4.7 eV is HSE06's by our DFT code. These values leave out spin–orbit coupling, which narrows the ground state's gap by 0.07 eV.", "The study in r²SCAN has these doubts. An electron traps itself beside it by 0.94 eV, and in the perfect crystal by 0.81 eV, so the defect hardly binds it, and the energy and levels at a charge of 0 aren't counted. The hybrid ran only on its structures, so a level beside a charge of 0 isn't settled here either.", "As the Fermi level rises through the gap, the defect's charge seems to go from +1 to 0. (+1/0) isn't settled, and came out 3.81 eV above the valence-band top and 0.85 eV below the conduction-band bottom. No negative state was found to be stable in the gap (but no starting structure put a second electron into the first one's distortion).", "Counting from the valence-band top, the study from r²SCAN's energies, in the same gap, has (+1/0) at 3.72 eV. That study's energy at a charge of 0 isn't plain r²SCAN's, whose self-interaction tends to spread a carrier. The trapped electron's energy is taken from its orbital, as calculated in the same structure without that carrier. Not all of that study's levels are settled.", "At a charge of +1, it has 4 Sc at 2.10 to 2.40 Å, where O had 4 Sc at 2.04 to 2.15 Å. At a charge of 0, with one unpaired electron and 87% of the atoms' spin on one W, it has 4 Sc at 2.11 to 2.40 Å, where O had 4 Sc at 2.04 to 2.15 Å.", "With self-interaction taken out, the study in r²SCAN traps an electron 0.94 eV from the conduction-band bottom, at a charge of 0. Methods can differ by half an eV or more on such a carrier, even on one structure.", "At a charge of −1 the extra electrons spread widely from each of the search's usual starting structures that settled in PBEsol, whose conduction band lies too low. So four distorted starting structures were relaxed again at a k-point where that band lies 0.07 eV higher. None gave a settled structure with those electrons localised in the gap. A DX centre isn't ruled out."]}, "run_times": {"this_property": ["Our DFT code, HSE06 single point with band energies (19 atoms, 3×3×3 k-mesh, bands at 6 k-points): 71 s on 16 vCPUs (AMD EPYC).", "Our DFT code, r²SCAN single point with band energies (19 atoms, 100 k-points, bands at 4 k-points): 12 s on 4 vCPUs (AMD EPYC).", "Our DFT code, r²SCAN DFPT Γ-point phonons, permittivity and Born charges with their ground state (19 atoms, 54 k-points, further k-points of its own for the field's response): 31 s on 16 vCPUs (AMD EPYC).", "pydefect, finite-size charge corrections, 14 runs: 2 to 5 s each on 4 vCPUs, summing to 49 s.", "Its runs, timed or not, include those on the perfect crystal, and the semilocal search for the defect's structures."]}}